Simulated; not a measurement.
{"formula": "Ba2BiAlSe5", "space_group": "Cmc2_1", "property": "effective masses", "method": {"name": "r²SCAN+rVV10 without spin–orbit coupling or phonons, as the bare bands' conductivity masses, averaged over each edge's carriers at 300 K", "program": "The DFT code and BoltzTraP2 26.3.1", "known_error": "Without spin–orbit coupling, masses in compounds of Tl, Pb, Bi, Po or At can be far off, and in our tests on two lead chalcogenides were about four times the measured ones or more."}, "notes": ["A carrier's mass is the harmonic mean over directions.", "The distance to the next band is the least at one k-point, among the states within 0.1 eV of the edge.", "Spin–orbit coupling on its heavy atoms can change the masses markedly.", "Coordinates of k are in the reciprocal axes of the conventional cell.", "The remaining notes are on the crystal's structure and ground state.", "Without spin–orbit coupling, the gap in r²SCAN+rVV10 of a compound of Pb, Bi or Po can be far wider than the real one, as it is in PbTe and Bi₂Te₃.", "With spin–orbit coupling a gap in r²SCAN+rVV10 is usually too narrow, so it needn't be nearer the real one than the gap without."], "caution": "Some of these results are doubtful; see the notes after them.", "structure": {"cell": {"a": 4.224, "b": 18.726, "c": 13.491}, "sites": [["Ba", "4a", 0, 0.1154, 0], ["Ba", "4a", 0, 0.1285, 0.3563], ["Bi", "4a", 0, 0.2039, 0.6538], ["Al", "4a", 0, 0.4461, 0.2657], ["Se", "4a", 0, 0.0299, 0.6722], ["Se", "4a", 0, 0.2911, 0.0091], ["Se", "4a", 0, 0.321, 0.3117], ["Se", "4a", 0, 0.3488, 0.6764], ["Se", "4a", 0, 0.4944, 0.9188]], "relaxed_in": "r²SCAN+rVV10", "starting_structure": "a calculated one from the Alexandria database"}, "values": {"electron_mass_mₑ": 0.54, "electron_masses_by_direction_mₑ": {"along a": 0.2, "along c": 2.2, "along b": 6.4}, "electron_density_of_states_mass_mₑ": 1.2, "effective_density_of_conduction_states_at_300_K_per_cm3": 3.4e+19, "conduction_bottom_at": "Γ", "distance_to_the_next_conduction_band_eV": 0.0, "hole_mass_mₑ": 1.2, "hole_masses_by_direction_mₑ": {"along a": 0.83, "along c": 1.1, "along b": 1.9}, "hole_density_of_states_mass_mₑ": 1.9, "effective_density_of_valence_states_at_300_K_per_cm3": 6.5e+19, "valence_top_at": "near k = (0.23, 0.92, 0)", "distance_to_the_next_valence_band_eV": 0.02}, "ground_state": {"method": "r²SCAN+rVV10", "program": "dft", "energy_above_hull_meV_per_atom": 0, "magnetic_order": "none"}, "notes_on_the_results": {"notes": ["With spin–orbit coupling the conduction bottom is at a point near k = (0, 0.83, 0), so the electrons' masses may differ from these."]}, "run_times": {"this_property": ["r²SCAN+rVV10 single point with band energies, 6 runs (18 atoms, 20 k-points): from 20 s (bands at 28 k-points) to 3.6 min (bands at 320 k-points) on 16 vCPUs (AMD EPYC), summing to 11 min.", "r²SCAN+rVV10 single point with band energies (18 atoms, 20 k-points, bands at 1 k-point): 28 s on 4 vCPUs (AMD EPYC).", "BoltzTraP2, band interpolation and Boltzmann transport (18 atoms, 7 bands, 661 irreducible k-points): 12 s on 4 vCPUs (Intel Xeon).", "Together these used 2.9 vCPU-hours."]}}